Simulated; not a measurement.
{"formula": "AlB2", "space_group": "P6/mmm", "property": "dilute substitutional solute", "of": {"solute": "Cu"}, "method": {"name": "r²SCAN supercell, relaxed in a fixed cell and corrected for its strain", "program": "dft", "known_error": "In pure non-magnetic metals, plain r²SCAN missed 22 measured heats of solution by 0.13 eV on average and up to 0.5, 32 changes of volume by 0.6 Å³ and up to 3.8, with transition metals' the worst, and 18 bindings with a vacancy by 0.07 eV and up to 0.2, and all three heats at saturation were 0.3 to 0.7 eV too high; no compound was checked."}, "notes": ["One atom of Cu took the place of one of Al or B in a supercell of 81 atoms that repeats every 9.6 Å, and the atoms were relaxed in the fixed cell. Each of two unlike sites was calculated."], "values": {"replaces": "Al", "heat_of_solution_from_its_element_eV": 0.45, "chemical_potential_of_the_replaced_atom_for_that_heat_from_its_element_eV": 0.0, "heat_of_solution_at_saturation_eV": 1.08, "change_of_volume_Å3_per_solute_atom": -0.4, "strongest_binding_with_a_neighbouring_vacancy_that_is_not_rare_at_that_chemical_potential_eV": null}, "structure": {"cell": {"a": 2.993, "c": 3.269}, "sites": [["Al", "1a", 0, 0, 0], ["B", "2d", "1/3", "2/3", 0.5]], "relaxed_in": "r²SCAN", "starting_structure": "a calculated one from the Materials Project"}, "ground_state": {"method": "r²SCAN", "program": "dft", "energy_above_hull_meV_per_atom": 18, "magnetic_order": "none"}, "notes_on_the_results": {"notes": ["With a vacancy of Al at 2.99 Å, a check fails. It seems to shift the Fermi level of so small a supercell, which can make its energy far too high. So any figure below for the binding energy is only as calculated, and doesn't count as a value.", "Its heat of solution on Al is 0.45 eV, counted from fcc Cu (space group Fm-3m). That is for the growth of the host that favours the solute most, with a chemical potential, counted from the element at 0 K, of 0.00 eV for Al, in equilibrium with elemental Al. The heat would be 1.56 eV on B, in the growth that favours each. At saturation the heat on Al is 1.08 eV, with chemical potentials, counted from the elements at 0 K, of −0.63 eV for Cu and 0.00 eV for Al, in equilibrium with elemental Al and solid CuAl₂ from the Materials Project. The higher the heat at saturation, the less dissolves.", "With the Cu on Al, relaxing moves the nearest atoms: 12 B by 0.02 Å outwards. The Cu stays on the site, and as nearest neighbours has 12 B at 2.40 Å. By the cell's stress and the host's bulk modulus, each atom of Cu would shrink the crystal by 0.4 Å³, or 5% of a mean atom's volume. The Cu has next to no moment.", "On B the Cu would change the volume by +10.6 Å³, and has 3 B at 1.93 Å.", "Its binding energy with a vacancy of Al at 2.99 Å is 0.08 eV, so they attract. There the Cu, which is on Al, moves 0.66 Å towards the empty site, which is 22% of the way. With other neighbours it is −0.10 eV for B at 2.38 Å and −0.19 eV for Al at 3.27 Å. Each is counted from the solute and the vacancy in cells of their own, with every cell corrected for its strain. A lone vacancy takes −0.75 eV on Al and 1.46 eV on B, in the growth for which the heat of solution is given. A kind that takes over 0.3 eV more than the cheapest is rare, and its binding doesn't count.", "With a vacancy of B at 2.38 Å, a check fails. It seems to shift the Fermi level of so small a supercell, which can make its energy far too high. That bears only on the figures for a pair that doesn't count.", "No site between the atoms was calculated. Each cell was relaxed again after the Cu, or a lone vacancy's neighbour, had been pushed 0.3 Å off its place, so that no symmetry could hold it. That gained no more than 0.02 eV. A lower form may still have been missed. Zero-point motion and the entropy of vibrations are left out."]}, "run_times": {"this_property": ["Choice of a supercell: 3 s on 16 vCPUs (AMD EPYC).", "r²SCAN single point (3 atoms, 5,832 k-points): 15 s on 16 vCPUs (Intel Xeon).", "r²SCAN single point, 14 runs: from 11 s (3 atoms, 5,832 k-points) to 2.4 min (80 atoms, 6×6×6 k-mesh) on 16 vCPUs (AMD EPYC), summing to 9.6 min.", "r²SCAN relaxation in a fixed cell, 21 runs (3×3×3 k-mesh): from 11 s (81 atoms, 4 steps) to 43 s (80 atoms, 6 steps) on 16 vCPUs (AMD EPYC), summing to 9.0 min.", "Together these used 5.0 vCPU-hours.", "Its runs, timed or not, include those on the perfect crystal, but not any shared ones behind its elements' energies and its competing phases."]}}